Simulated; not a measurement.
{"formula": "Hf3RhIr2", "space_group": "P4/mmm", "property": "orbital make-up of the electronic states", "method": {"name": "r²SCAN, with Löwdin's projections of the states", "program": "our DFT code", "known_error": "In our tests on 61 crystals, our DFT code and VASP agreed within 0.05 eV on a centre and 1 point on a share nine times in ten, but another choice of orbitals often changes a share by 10 to 60% of itself, and typically moves a centre by 0.1 eV, or by 0.3 for an early metal's d and 0.7 for a metal's p."}, "notes": ["Our DFT code projects the states on free atoms' orbitals, made orthogonal by Löwdin's method, and our own script averages over energy, so counts and shares are approximate.", "A shell's centre is the mean energy of the middle 80% of its filled states, over all its element's atoms, and its marks are the means around their 10% and 90% points. Its count includes its share of the bonds, so a formally empty shell has one too.", "Energies are from the Fermi level, and states are counted down to −12 eV, or −17 for Hf 5d. A shell may have gaps between its marks, so its centre is a mean and needn't be a level. Weight in a distant band can pull a mark far out, and the centre too.", "Densities of states are of both spins, and are converged to about 5%, except beside narrow peaks and in dips. Those at the Fermi level are averaged over about 0.1 eV, so beside a steep edge they take in its tail.", "The rest of the states lies in shells that aren't named, such as most elements' outer s, or in no orbital, as between the atoms. Most metals' empty p shells aren't projected on, so their neighbours' counts and shares take in part of that weight.", "These states are calculated without spin–orbit coupling, which would split Hf 5d and Ir 5d."], "values": {"filled_shells": {"Hf 5d": {"electrons_per_atom": 2.9, "centre_eV": -3.55, "lower_mark_eV": -5.7, "upper_mark_eV": -0.7}, "Rh 4d": {"electrons_per_atom": 8.3, "centre_eV": -3.36, "lower_mark_eV": -4.9, "upper_mark_eV": -1.7}, "Ir 5d": {"electrons_per_atom": 8.0, "centre_eV": -3.65, "lower_mark_eV": -5.3, "upper_mark_eV": -1.7}}, "states_at_the_fermi_level_per_eV_per_atom": 0.64, "mean_states_per_eV_per_atom_in_ranges_from_the_fermi_level": {"−1.5 to 0 eV": 0.43, "−0.3 to 0 eV": 0.64, "0 to 0.3 eV": 0.72, "0 to 1.5 eV": 1.0}, "shares_at_the_fermi_level_percent": {"Hf 5d": 48, "Ir 5d": 24, "Rh 4d": 13, "the rest": 15}, "states_at_the_fermi_level_per_eV_per_atom_of_its_element": {"Hf 5d": 0.61, "Rh 4d": 0.52, "Ir 5d": 0.46}}, "structure": {"cell": {"a": 3.357, "c": 9.224}, "sites": [["Hf", "1a", 0, 0, 0], ["Hf", "2g", 0, 0, 0.333], ["Rh", "1d", 0.5, 0.5, 0.5], ["Ir", "2h", 0.5, 0.5, 0.1674]], "relaxed_in": "r²SCAN", "starting_structure": "a calculated one from the Alexandria database"}, "ground_state": {"method": "r²SCAN", "program": "our DFT code", "energy_above_hull_meV_per_atom": 105, "magnetic_order": "none"}, "notes_on_the_results": {"notes": ["Within 1.5 eV of the Fermi level the density of states, per eV and atom and averaged over about 0.1 eV, is highest (1.25) at +1.40 eV. Within 1.5 eV of the Fermi level it is lowest (0.18) at −1.05 eV."]}, "run_times": {"this_property": ["Our DFT code, r²SCAN single point with density of states (6 atoms, 484 k-points, 2,800-point k-mesh for the density of states): 60 s on 4 vCPUs (Intel Xeon)."]}}